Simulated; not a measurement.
{"formula": "VCr2Ru", "space_group": "F-43m", "property": "magnetic moments under pressure", "method": {"name": "r²SCAN, from cells of slightly less and more volume with the shape and atoms relaxed, at 0 K", "program": "dft", "known_error": "In our tests of r²SCAN on three strongly magnetic metals, the net moment's fall with pressure was within 12% of the measured one in two of them, but three times too small in YFe₂, and in 29 crystals whose d ln m/d ln V was 1 or more, another meta-GGA found no magnetic order in half, and typically differed by a factor of two in the rest."}, "notes": ["r²SCAN can give V, Cr or Mn moments that are too large, or that the real metal lacks, and may then make it far too soft. In one test, on ten metals in which a third or more of the atoms were of those elements and had at least 1 μB, three bulk moduli were 24 to 43% below the measured ones, and the rest within 18%.", "The remaining notes are on the crystal's structure and ground state.", "r²SCAN puts the magnetic metals Cr, Fe and Co too low in energy beside many of their compounds, so one that has been made can seem unstable, most of all where that element is among its competing phases.", "r²SCAN can give a metal moments that are too large, or that the real one lacks, and can choose the wrong order."], "structure": {"cell": {"a": 5.964}, "sites": [["V", "4a", 0, 0, 0], ["Cr", "4b", 0.5, 0.5, 0.5], ["Cr", "4c", 0.25, 0.25, 0.25], ["Ru", "4d", 0.75, 0.75, 0.75]], "relaxed_in": "r²SCAN", "starting_structure": "a calculated one from the Open Quantum Materials Database"}, "values": {"log_moment_slope_with_log_volume": 2.12, "hydrostatic_bulk_modulus_GPa": 163}, "ground_state": {"method": "r²SCAN", "program": "dft", "energy_above_hull_meV_per_atom": 97, "magnetic_order": "ferrimagnetic"}, "notes_on_the_results": {"notes": ["With 2% less and more volume (steps of 0.02 in ln V), and the shape and atoms relaxed, in the same magnetic order, the pressure changes by +3.42 and −3.10 GPa, which is a bulk modulus of 163 GPa.", "The integral of the spin density's size, which is 1.76 μB per atom, changes by −4.28% when squeezed and by +4.18% when stretched, so d ln m/d ln V is 2.12. The net moment changes by −0.030 and +0.027 μB per formula unit."]}, "run_times": {"this_property": ["r²SCAN relaxation in a fixed cell, 3 runs (4 atoms, 16×16×16 k-mesh, spin-polarised, 1 step): 8 to 18 s each on 16 vCPUs (Intel Xeon), summing to 38 s."]}}